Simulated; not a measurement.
{"formula": "Hf2AgIn3", "space_group": "P4/mmm", "property": "plasma frequency and Fermi velocity", "method": {"name": "r²SCAN", "program": "The DFT code and BoltzTraP2 26.3.1", "known_error": "In our tests on 28 metals, its plasma frequencies missed the measured ones by 13% in the median and were mostly too high, most of all in the magnets Fe and FeSn, at 1.7 and 2.6 times the measured."}, "notes": ["BoltzTraP2 interpolated the bands from 180 irreducible k-points. The sums over the Fermi surface are at 300 K, without spin–orbit coupling. The plasma frequency is Drude's, unscreened. All electrons are taken to have one mean free path λ, which isn't calculated. Correlations that make electrons heavier are left out."], "structure": {"cell": {"a": 3.123, "c": 12.814}, "sites": [["Hf", "2g", 0, 0, 0.3283], ["Ag", "1a", 0, 0, 0], ["In", "1d", 0.5, 0.5, 0.5], ["In", "2h", 0.5, 0.5, 0.1587]], "relaxed_in": "r²SCAN", "starting_structure": "a calculated one from the Alexandria database"}, "values": {"plasma_frequency_eV": 4.48, "rms_fermi_velocity_1e5_m_per_s": 5.78, "resistivity_times_mean_free_path_1e-16_ohm_m2": 15.6, "lowest_plasma_frequency_eV": 3.9, "highest_plasma_frequency_eV": 4.75, "resistivity_times_mean_free_path_along_best_axis_1e-16_ohm_m2": 14.3, "resistivity_times_mean_free_path_along_worst_axis_1e-16_ohm_m2": 19.0}, "ground_state": {"method": "r²SCAN", "program": "dft", "energy_above_hull_meV_per_atom": 38, "magnetic_order": "none"}, "notes_on_the_results": {"notes": ["The plasma frequency is 4.75 eV in the ab plane and 3.90 along c, with a root mean square of 4.48. On their own k-mesh, these sums have 0.48 states per eV and atom at the Fermi level.", "The resistivity times λ is 14.3 × 10⁻¹⁶ Ω m² in the ab plane and 19.0 along c, with a harmonic mean of 15.6."]}, "run_times": {"this_property": ["r²SCAN single point with band energies, 2 runs (6 atoms, 324 k-points): 16 s (bands at 77 k-points) and 22 s (bands at 180 k-points) on 4 vCPUs (Intel Xeon).", "r²SCAN single point with band energies (6 atoms, 324 k-points, bands at 320 k-points): 10 s on 16 vCPUs (AMD EPYC).", "BoltzTraP2, band interpolation and Boltzmann transport, 2 runs (6 atoms): 6 s (5 bands, 77 irreducible k-points) and 7 s (6 bands, 180 irreducible k-points) on 4 vCPUs (AMD EPYC).", "Together these used 6.1 vCPU-minutes."]}}